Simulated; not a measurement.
{"formula": "Sc3Ni6Ga2", "space_group": "Im-3m", "property": "optical response and colour of a metal", "method": {"name": "r²SCAN", "program": "dft", "known_error": "In our tests on 21 metals, its reflectance near 633 nm missed the measured one by 4 percentage points in the median, but by 19 to 28 in copper, TiN and AuAl₂, and in an earlier test by 38 in VN."}, "notes": ["The spectrum is that of independent particles, without local fields or spin–orbit coupling. The free electrons' damping isn't calculated, but taken as 0.1 eV. The transitions between bands are smeared by 0.1 eV, and their lifetimes, which would smooth peaks and dips, are left out.", "A reflectance is a flat surface's at normal incidence, and the colour is that of its mirror reflection in daylight. They and ε are means over polarisations. The film is free-standing and has that mean ε, and the sunlight is AM1.5G. The sphere is far smaller than the wavelength, and a value for a range is a mean over photon energy. The dip is the lowest clear local minimum from 390 to 750 nm, and its place is only rough.", "The lowest plasmon is taken as the first energy at which ε₁ rises through zero with an ε₂ under 2, or under 5 if that zero is sharp. The strongest peak of energy loss can lie far higher. Over 8 eV ε₁ often grazes zero, so the plasmon can be many eV wide, and another zero could have counted. Its energy hasn't been tested against measurement."], "structure": {"cell": {"a": 8.538}, "sites": [["Sc", "12e", 0.2894, 0, 0], ["Ni", "24h", 0, 0.3418, 0.3418], ["Ga", "8c", 0.25, 0.25, 0.25]], "relaxed_in": "r²SCAN", "starting_structure": "a calculated one from the Alexandria database"}, "values": {"unscreened_plasma_energy_of_free_electrons_eV": 2.19, "lowest_plasmon_eV": 14.02, "interband_onset_eV": null, "reflectance_percent": {"450 nm": 61, "550 nm": 63, "633 nm": 70, "650 nm": 70}, "permittivity_at_633_nm": {"ε1": -15, "ε2": 29}, "dip_in_reflectance": {"wavelength_nm": 490, "reflectance_percent": 57}, "interband_ε2": {"0.5 eV": 103, "0.75 eV": 65, "1 eV": 30, "1.25 eV": 27, "1.5 eV": 33, "2 eV": 26, "3 eV": 9.5, "5 eV": 6.2}, "plasmonic_quality_−ε1/ε2_at_633_nm": 0.52, "colour_CIELAB": {"L*": 84, "a*": 4, "b*": 3, "C*": 5}, "sunlight_absorbed_by_an_opaque_piece_percent": 38, "daylight_through_a_10_nm_film_percent": 21, "absorption_of_a_small_sphere_in_water_um2_per_um3": {"400 to 700 nm": 16, "700 to 1350 nm": 4.2}, "mean_interband_ε2_from_800_to_2500_nm": 48}, "ground_state": {"method": "r²SCAN", "program": "dft", "energy_above_hull_meV_per_atom": 0, "magnetic_order": "none"}, "notes_on_the_results": {"notes": ["The mean ε₁ first rises through zero at 0.33 eV, but with an ε₂ of 105 that is too damped to count as a plasmon. The lowest zero that is sharp, or has little loss, is the plasmon at 14.02 eV.", "Up to 8 eV, the mean ε₂ of the transitions between bands has local peaks of 43 at 1.8 eV and 11 at 3.9 eV. It is already over 1 at 0.3 eV, the lowest energy that is looked at, so no onset is given. A clear window, in which it stays under 1 just above the plasmon, is looked for only where the plasmon lies under 5 eV.", "Between 0.5 and 5 eV, a small sphere of it in water absorbs with its most prominent peak at 3.37 eV, where its cross-section for each volume is 42 μm² per μm³ and ε is −2.2 + 8.4i. By 5 eV that cross-section has risen further, to 84. The sphere's plasmon needs ε₁ near −3.5 and a small ε₂."]}, "run_times": {"this_property": ["r²SCAN single point with independent-particle optics (22 atoms, 6×6×6 k-mesh, 354 bands, k·p interpolation between the k-points): 3.5 min on 4 vCPUs (Intel Xeon)."]}}